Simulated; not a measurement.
{"formula": "Pd3BiSe", "space_group": "Imma", "property": "relaxed structure and formation energy", "method": {"name": "r²SCAN", "program": "dft", "known_error": "On compounds other than oxides and halides in our tests, it missed measured formation enthalpies by 0.06 eV per atom and volumes by 1.6% on average. Its competing phases and elements may have used any of our builds. Put on one zero, their energies agreed within 0.13 meV per atom in nine of ten, but about one magnetic run in fifty ended in another state."}, "notes": ["A learned potential took the relaxation's first steps, and DFT finished it. No distortion of lower symmetry was looked for, except any that an order of spins or orbitals brings, so the crystal may be unstable against one.", "The values with spin–orbit coupling rest on a further run, with no atom moved. All the others leave it out. In our tests on four compounds of Pb, formation energies lay 0.12 eV per atom below measured enthalpies on average without the coupling, and 0.03 below with it.", "The hull is built from a list of measured and predicted phases of these elements, in the same method. Most of those were relaxed by a learned potential and then loosely by DFT, which in a few left the potential's cell as it was.", "In our tests the cohesive energies of 22 transition metals missed by 0.4 eV per atom on average, and a compound carries its elements' errors in proportion.", "Without spin–orbit coupling, which lowers free atoms of Tl, Pb, Bi and Po, the cohesive energy is too high.", "The states at the Fermi level are averaged over about 0.1 eV.", "A label such as Pd1 counts that element's sites, in the structure's order.", "The formation energy is relative to fcc Pd (ferromagnetic in r²SCAN, unlike the real metal; the moments lower that metal by about 10 meV per Pd atom), rhombohedral Bi and trigonal Se.", "Our list of phases has no other structure of this formula, so none was compared."], "values": {"formation_energy_eV_per_atom": -0.211, "energy_above_hull_meV_per_atom": 106, "cohesive_energy_eV_per_atom": 3.63, "band_gap_eV": 0.0, "states_at_fermi_level_per_eV_per_atom": 0.51, "unenhanced_sommerfeld_coefficient_mJ_per_K2_per_mol_of_atoms": 1.2, "density_g_per_cm3": 10.29, "volume_Å3_per_atom": 19.6, "magnetic_order": "none", "formation_energy_with_spin_orbit_eV_per_atom": -0.185, "band_gap_with_spin_orbit_eV": 0.0, "states_at_fermi_level_with_spin_orbit_per_eV_per_atom": 0.54, "dimensions_of_bonding": 3, "is_polar": false, "nearest_neighbours_Å": {"Pd–Se": 2.5, "Pd–Bi": 2.74}, "neighbours": {"Pd1": "2 Se at 2.65 Å, 1 Bi at 2.74 Å and 6 Pd (4 at 2.83 and 2 at 3.04 Å)", "Pd2": "2 Se at 2.50 Å (166° apart), 2 Bi at 2.80 Å and 4 Pd (2 at 2.83 and 2 at 2.96 Å)", "Bi": "5 Pd (1 at 2.74 and 4 at 2.80 Å)", "Se": "6 Pd (4 at 2.50 and 2 at 2.65 Å)"}, "lowest_mixture_of_other_formulas": [{"formula": "Pd5Bi2", "space_group": "C2/m", "share_of_atoms": 0.525, "formation_energy_eV_per_atom": -0.256, "structure_is_from": "the Materials Project"}, {"formula": "PdSe", "space_group": "P4_2/m", "share_of_atoms": 0.3, "formation_energy_eV_per_atom": -0.389, "structure_is_from": "the Materials Project"}, {"formula": "Pd3Bi2Se2", "space_group": "C2/m", "share_of_atoms": 0.175, "formation_energy_eV_per_atom": -0.374, "structure_is_from": "the Materials Project"}], "energy_above_that_mixture_meV_per_atom": 106}, "structure": {"cell": {"a": 5.918, "b": 8.333, "c": 7.948}, "sites": [["Pd", "4e", 0, 0.25, 0.2063], ["Pd", "8g", 0.25, 0.5365, 0.25], ["Bi", "4e", 0, 0.25, 0.5513], ["Se", "4a", 0, 0, 0]], "relaxed_in": "r²SCAN", "before_relaxation": {"source": "a calculated one from the Alexandria database", "space_group": "Imma", "cell": {"a": 5.847, "b": 7.917, "c": 8.402}, "sites": [["Pd", "4e", 0, 0.25, 0.194], ["Pd", "8g", 0.25, 0.5598, 0.25], ["Bi", "4e", 0, 0.25, 0.5228], ["Se", "4a", 0, 0, 0]]}}, "notes_on_the_results": {"notes": ["No lower state came from starting with parallel or opposed spins."]}, "run_times": {"relaxation_and_ground_state": ["The learned potential PET-MAD, first guess at the structure, which DFT may not use (10 atoms): 18 s on 4 vCPUs (AMD EPYC).", "r²SCAN single point, 8 runs (10 atoms): from 14 s (192 k-points, light settings) to 47 s (192 k-points, spin-polarised, light settings) on 4 vCPUs (Intel Xeon), summing to 3.5 min.", "r²SCAN single point, 4 runs (20 atoms, 96 k-points, spin-polarised, light settings): 16 to 31 s each on 16 vCPUs (Intel Xeon), summing to 96 s.", "r²SCAN relaxation, 2 runs (10 atoms): 23 s (256 k-points, 8 steps) and 28 s (500 k-points, 6 steps) on 16 vCPUs (Intel Xeon).", "r²SCAN single point with band energies (10 atoms, 256 k-points, bands at 195 k-points): 15 s on 16 vCPUs (Intel Xeon).", "r²SCAN single point with density of states (10 atoms, 5×5×5 k-mesh, 10×10×10 k-mesh for the density of states): 12 s on 16 vCPUs (Intel Xeon).", "r²SCAN+SOC single point with density of states (10 atoms, 5×5×5 k-mesh, 10×10×10 k-mesh for the density of states): 42 s on 16 vCPUs (Intel Xeon).", "Together these used 73 vCPU-minutes."]}}